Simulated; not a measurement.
{"formula": "LaInTe2", "space_group": "Amm2", "property": "piezoelectric response", "method": {"name": "r²SCAN+rVV10, from the Berry phases and stresses of strained cells, the Born charges and the vibrations at Γ, at 0 K, with the response to a field in r²SCAN", "program": "dft", "known_error": "In our tests of r²SCAN on three crystals like wurtzite, d₃₃ was 2 to 20% from the measured one, and a soft crystal's coefficients, or those whose electrons' and atoms' parts largely cancel, can be much further off."}, "notes": ["The coefficients are the independent ones of one domain, in Voigt's notation, with x along a and y in the plane of a and b. e is for a held strain, and d for a free crystal. Both change sign in the inverted crystal.", "The values leave out spin–orbit coupling."], "caution": "Some of these results are doubtful; see the notes after them.", "values": {"largest_longitudinal_e_C_per_m2": 0.76, "largest_longitudinal_d_pC_per_N": 15.0, "largest_shear_d_pC_per_N": 38.1, "size_of_hydrostatic_d_pC_per_N": 2.6, "largest_longitudinal_g_mV_m_per_N": 43.4, "largest_thickness_coupling_k2_percent": 2.2, "largest_shear_thickness_coupling_k2_percent": 8.0, "largest_clamped_film_e31f_C_per_m2": 1.33, "largest_harvesting_figure_GPa": 4.6, "e_C_per_m2": {"e15": -1.03, "e24": -0.36, "e31": -0.16, "e32": -0.06, "e33": 0.63}, "d_pC_per_N": {"d15": -38.1, "d24": -13.3, "d31": -4.3, "d32": -0.9, "d33": 7.8}, "elastic_constants_GPa": {"C11": 84.5, "C12": 41.0, "C13": 30.4, "C22": 89.5, "C23": 25.6, "C33": 100, "C44": 26.7, "C55": 27.2, "C66": 54.5}}, "structure": {"cell": {"a": 4.653, "b": 4.427, "c": 12.048}, "sites": [["La", "2a", 0, 0, 0], ["In", "2b", 0.5, 0, 0.1981], ["Te", "2a", 0, 0, 0.7104], ["Te", "2b", 0.5, 0, 0.4344]], "relaxed_in": "r²SCAN+rVV10", "starting_structure": "a calculated one from the Alexandria database"}, "ground_state": {"method": "r²SCAN+rVV10", "program": "dft", "energy_above_hull_meV_per_atom": 0, "magnetic_order": "none"}, "notes_on_the_results": {"notes": ["The longitudinal e is largest in size along (x, y, z) = (0.86, 0.00, 0.51), at −0.76 C/m². Of that, −0.57 comes from the electrons with the atoms held, and −0.19 from the atoms' shifts, to which the vibration at 92 cm⁻¹ (59% In and 40% Te, by kinetic energy) gives −0.62.", "A plate's most nearly longitudinal thickness vibration has a coupling k² of up to 2.2%, with the plate's normal along c. Along it, the stiffness against stretching is 100 GPa. A shear thickness vibration's k² is up to 8.0%, with the normal along a. Its motion is along (x, y, z) = (0.00, 0.00, 1.00), with an e of 1.03 C/m² in size and a stiffness at zero field of 27.2 GPa.", "In a film that its substrate holds in the plane, the transverse coefficient e₃₁,f, which is the charge on its faces for a stretch in the plane, is up to 1.33 C/m² in size, with the film's normal along (x, y, z) = (0.86, 0.00, 0.52). With that normal, e₃₁,f is +1.33 C/m² for a stretch along (x, y, z) = (−0.52, 0.00, 0.86), against +0.24 for one across that. Of the +1.33, +0.59 comes from the electrons with the atoms held, and +0.74 from the atoms' shifts, to which the vibration at 92 cm⁻¹ (59% In and 40% Te, by kinetic energy) gives +0.90. The harvesting figure e₃₁,f²/ε is up to 4.6 GPa, with the normal along (x, y, z) = (0.83, 0.00, 0.56), where e₃₁,f is 1.31 C/m² in size.", "In size, the largest longitudinal d is 15.0 pC/N, along (x, y, z) = (0.85, 0.00, 0.53). The largest voltage coefficient g of a plate with electrodes on its faces, which is d over the free crystal's permittivity, both along its normal, is 43.4 mV m/N, along c. The largest shear coefficient of any cut is 38.1 pC/N in size, with the field along a, and the shear in a plane that contains the field. The hydrostatic coefficient, which is the polarisation that an equal pressure on all sides gives, is 2.6 pC/N in size. For a field along the polar axis, in whichever sense gives the larger result, the least of the three principal strain coefficients is −4.3 pC/N.", "A run warned that its k-mesh is coarse for the Berry phase, since the states at two neighbouring points overlap by only 0.78. So e and the figures that follow from it may be off, by an amount that we haven't tested.", "The lowest vibration at Γ, at 13 cm⁻¹, is too near zero to tell whether the crystal would distort.", "The remaining notes are on the crystal's structure and ground state.", "In r²SCAN+rVV10, a gap as narrow as this crystal's is often half the real one, or less."]}, "run_times": {"this_property": ["r²SCAN+rVV10 finite-difference Γ-point phonons with their ground state, 2 runs (4 atoms): 39 s (324 k-points) and 2.0 min (1,200 k-points) on 16 vCPUs (AMD EPYC).", "r²SCAN DFPT permittivity and Born charges with their ground state (4 atoms, 324 k-points, further k-points of its own for the field's response): 35 s on 16 vCPUs (AMD EPYC).", "r²SCAN+rVV10 single point with Berry-phase polarisation (4 atoms, 10×10×10 k-mesh): 39 s on 4 vCPUs (AMD EPYC).", "r²SCAN+rVV10 single point with Berry-phase polarisation, 6 runs (4 atoms, 10×10×10 k-mesh): 12 to 20 s each on 16 vCPUs (AMD EPYC), summing to 94 s.", "Together these used 80 vCPU-minutes."]}}